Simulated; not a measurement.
{"formula": "Pd3PtSn", "space_group": "Pnma", "property": "relaxed structure and formation energy", "method": {"name": "r²SCAN", "program": "our DFT code", "known_error": "On alloys and other crystals with few anions or none in our tests, it missed measured formation enthalpies by 0.05 eV per atom and volumes by 1.5% on average. Its competing phases and elements may have used any of our builds. Put on one zero, their energies agreed within 0.13 meV per atom in nine of ten, but about one magnetic run in fifty ended in another state."}, "notes": ["A learned potential took the relaxation's first steps, and DFT finished it. No distortion of lower symmetry was looked for, except any that an order of spins or orbitals brings, so the crystal may be unstable against one.", "The values with spin–orbit coupling rest on a further run, with no atom moved. All the others leave it out. In our tests on six compounds, our DFT code and VASP differed by 0.01 eV per atom on average in the coupling's effect on the formation energy.", "The hull is built from a list of measured and predicted phases of these elements, in the same method. Most of those were relaxed by a learned potential and then loosely by DFT, which in a few left the potential's cell as it was.", "In our tests the cohesive energies of 22 transition metals missed by 0.4 eV per atom on average, and a compound carries its elements' errors in proportion.", "The states at the Fermi level are averaged over about 0.1 eV.", "A label such as Pd1 counts that element's sites, in the structure's order.", "The formation energy is relative to fcc Pd (ferromagnetic in r²SCAN, unlike the real metal; the moments lower that metal by about 10 meV per Pd atom), fcc Pt and grey Sn.", "Our list of phases has no other structure of this formula, so none was compared.", "r²SCAN puts grey tin, the reference for Sn, about 0.1 eV per atom too far below white tin, the metal (against the real difference in Mehl et al., arXiv:2010.07168). So a metal's formation energy can be about 0.1 eV too high for each Sn atom, as our fit to measured intermetallics also finds, with a wide scatter. That changes its energy above the hull only where elemental Sn is a competing phase."], "structure": {"cell": {"a": 5.633, "b": 4.026, "c": 13.973}, "sites": [["Pd", "4c", 0.1225, 0.25, 0.151], ["Pd", "4c", 0.1287, 0.25, 0.5522], ["Pd", "4c", 0.1321, 0.25, 0.7514], ["Pt", "4c", 0.1258, 0.25, 0.9509], ["Sn", "4c", 0.1246, 0.25, 0.3531]], "relaxed_in": "r²SCAN", "before_relaxation": {"source": "a calculated one from the Alexandria database", "space_group": "Pnma", "cell": {"a": 5.697, "b": 4.053, "c": 14.101}, "sites": [["Pd", "4c", 0.1193, 0.25, 0.1508], ["Pd", "4c", 0.1296, 0.25, 0.5521], ["Pd", "4c", 0.1356, 0.25, 0.7516], ["Pt", "4c", 0.1255, 0.25, 0.9511], ["Sn", "4c", 0.1212, 0.25, 0.3533]]}}, "values": {"formation_energy_eV_per_atom": -0.39, "energy_above_hull_meV_per_atom": 15, "cohesive_energy_eV_per_atom": 4.64, "band_gap_eV": 0.0, "states_at_fermi_level_per_eV_per_atom": 0.38, "unenhanced_sommerfeld_coefficient_mJ_per_K2_per_mol_of_atoms": 0.9, "density_g_per_cm3": 13.27, "volume_Å3_per_atom": 15.84, "magnetic_order": "none", "formation_energy_with_spin_orbit_eV_per_atom": -0.379, "band_gap_with_spin_orbit_eV": 0.0, "states_at_fermi_level_with_spin_orbit_per_eV_per_atom": 0.39, "dimensions_of_bonding": 3, "is_polar": false, "nearest_neighbours_Å": {"Pd–Pd": 2.78, "Pd–Sn": 2.78, "Pd–Pt": 2.79}, "neighbours": {"Pd1": "3 Pt (1 at 2.80 and 2 at 2.83 Å), 3 Sn (1 at 2.81, 1 at 2.82 and 1 at 2.83 Å) and 6 Pd at 2.82 Å [cuboctahedron]", "Pd2": "3 Sn (1 at 2.78 and 2 at 2.80 Å), 5 Pd (1 at 2.78, 2 at 2.82 and 2 at 2.88 Å) and 4 Pt (1 at 2.80, 2 at 2.82 and 1 at 2.83 Å) [cuboctahedron]", "Pd3": "7 Pd (1 at 2.78 and 6 at 2.82 Å), 1 Pt at 2.79 Å and 4 Sn (2 at 2.82 and 2 at 2.88 Å) [cuboctahedron]", "Pt": "8 Pd at 2.79 to 2.83 Å, 2 Sn at 2.81 Å and 2 Pt at 2.82 Å [cuboctahedron]", "Sn": "10 Pd at 2.78 to 2.88 Å and 2 Pt at 2.81 Å [cuboctahedron]"}, "lowest_mixture_of_other_formulas": [{"formula": "Pd4Pt4Sn", "space_group": "I4/mmm", "share_of_atoms": 0.36, "formation_energy_eV_per_atom": -0.242, "structure_is_from": "Alexandria"}, {"formula": "Pd3Sn", "space_group": "Pm-3m", "share_of_atoms": 0.32, "formation_energy_eV_per_atom": -0.5, "structure_is_from": "the Materials Project"}, {"formula": "Pd5PtSn2", "space_group": "Pbam", "share_of_atoms": 0.32, "formation_energy_eV_per_atom": -0.492, "structure_is_from": "Alexandria"}], "energy_above_that_mixture_meV_per_atom": 15}, "notes_on_the_results": {"notes": ["The relaxed crystal is itself among the listed phases, one from Alexandria.", "No lower state came from starting with parallel or opposed spins."]}, "run_times": {"relaxation_and_ground_state": ["The learned potential PET-MAD, first guess at the structure, which DFT may not use (20 atoms): 18 s on 4 vCPUs (AMD EPYC).", "Our DFT code, r²SCAN single point, 4 runs (20 atoms): from 32 s (112 k-points, light settings) to 63 s (30 k-points, spin-polarised) on 4 vCPUs (Intel Xeon), summing to 2.9 min.", "Our DFT code, r²SCAN single point, 9 runs: from 10 s (20 atoms, 100 k-points, spin-polarised, light settings) to 90 s (40 atoms, 60 k-points, spin-polarised, light settings) on 16 vCPUs, summing to 4.3 min.", "Our DFT code, r²SCAN relaxation, 2 runs (20 atoms): 23 s (112 k-points, 5 steps) and 40 s (288 k-points, 4 steps) on 16 vCPUs (Intel Xeon).", "Our DFT code, r²SCAN single point with band energies (20 atoms, 140 k-points, bands at 130 k-points): 60 s on 16 vCPUs (Intel Xeon).", "Our DFT code, r²SCAN single point with density of states (20 atoms, 72 k-points, 576-point k-mesh for the density of states): 40 s on 16 vCPUs (Intel Xeon).", "Our DFT code, r²SCAN+SOC single point with density of states (20 atoms, 72 k-points, 576-point k-mesh for the density of states): 2.2 min on 16 vCPUs (Intel Xeon).", "Together these used 2.7 vCPU-hours."]}}